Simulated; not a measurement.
{"formula": "Y5Cu2Ag", "space_group": "I4/mcm", "property": "magnetic ground state among collinear orders", "method": {"name": "r²SCAN", "program": "dft", "known_error": "On metals with no moment on V to Ni or in an f shell in our tests, it told rightly whether a magnet has a net moment or is an antiferromagnet in 4 of 7, gave moments to 7 of 18 that have no magnetic order, and made weak magnets' moments several times too large. Its competing phases and elements may have used any of our builds. Put on one zero, their energies agreed within 0.13 meV per atom in nine of ten, but about one magnetic run in fifty ended in another state."}, "notes": ["The moments are spins alone, and a site's is that within a sphere whose radius is about 0.4 of its atom's shortest bond.", "A label such as Y1 counts that element's sites, in the structure's order.", "The polarisation is averaged over about 0.1 eV."], "caution": "Some of these results are doubtful; see the notes after them.", "values": {"magnetic_order": "ferromagnetic", "kind_of_order_is_decided_in_this_method": true, "net_moment_μB_per_formula_unit": 0.79, "magnetisation_T": 0.046, "site_moments_μB": {"Y1": 0.12, "Y2": 0.04}, "spin_polarisation_at_fermi_level_percent": 3, "list_of_orders": [{"order": "parallel spins", "energy_meV_per_magnetic_atom": -18.3}, {"order": "no moments", "energy_meV_per_magnetic_atom": 0}]}, "structure": {"cell": {"a": 7.883, "c": 12.805}, "sites": [["Y", "4c", 0, 0, 0], ["Y", "16l", 0.1601, 0.6601, 0.1406], ["Cu", "8h", 0.3743, 0.8743, 0], ["Ag", "4a", 0, 0, 0.25]], "relaxed_in": "r²SCAN", "starting_structure": "a calculated one from the Alexandria database"}, "ground_state": {"method": "r²SCAN", "program": "dft", "energy_above_hull_meV_per_atom": 40}, "notes_on_the_results": {"notes": ["By their coarse meshes of k-points, the list's energies can be several meV off.", "DFT often gives a metal weak moments that the real one lacks, so this one's may not be real.", "This is the lowest state found from seven collinear starts. The list's distances and energies, per magnetic atom, are from rougher runs with fewer k-points, on the structure relaxed from parallel spins. With the two compared states relaxed and with the full k-points, the best other state lies 19.7 meV per magnetic atom higher. Most of the moment lies outside the spheres of the atoms that count as magnetic, so these energies aren't couplings between those atoms' spins. The atoms that count as magnetic here are 1/5 of the Y."]}}